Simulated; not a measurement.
{"formula": "SrV4O9", "space_group": "P4/n", "property": "core-level binding energy in X-ray photoemission", "of": {"line": "Sr 3d5/2"}, "method": {"name": "HSE06 without the valence electrons' spin–orbit coupling, with a core electron taken out of one atom in a supercell of 56 atoms, and the valence electrons relaxed (ΔSCF)", "program": "dft", "known_error": "In our tests without moments, this calculation in HSE06 put 15 measured lines of elements past Ti too low by 0.4 to 2.8 eV, so only differences between one element's crystals should be set against measurements."}, "notes": ["The spins were started in the crystal's antiferromagnetic order, but without its U.", "Counted from the valence band's top, an energy tells as much of that top as of the atom's charge, and a spectrum that is counted from the Fermi level would lie higher.", "The energies are the calculation's own, with no measured line to set their scale. In the supercell, the DFT code's search for a lower state of the electrons was off. Satellites, vibrations and surfaces are left out.", "The remaining notes are on the crystal's structure and ground state.", "r²SCAN+U can choose the wrong magnetic order, or give one to a crystal that really has none.", "A U can give moments to a compound with one d electron that really has none, as it does the metal SrVO₃, and VO₂, whose ions really pair."], "values": {"binding_energy_from_the_valence_band_top_eV": 130.27, "counted_from": "the valence band's top"}, "structure": {"origin_choice": 2, "cell": {"a": 8.353, "c": 5.32}, "sites": [["Sr", "2c", 0.25, 0.25, 0.3542], ["V", "8g", 0.0374, 0.6588, 0.1208], ["O", "2a", 0.25, 0.75, 0], ["O", "8g", 0.0069, 0.6736, 0.4181], ["O", "8g", 0.042, 0.1426, 0.031]], "relaxed_in": "r²SCAN+U (U = 1 eV on V)", "starting_structure": "a measured one from the Crystallography Open Database"}, "ground_state": {"method": "r²SCAN+U", "program": "dft", "energy_above_hull_meV_per_atom": 17, "magnetic_order": "antiferromagnetic"}, "notes_on_the_results": {"notes": ["The same calculation in plain r²SCAN gives 133.23 eV. Part of that difference is the core's own, and alike in all of the element's crystals.", "The hole leaves the supercell charged. The DFT code adds 0.57 eV for its periodic images, with the electrons' permittivity of 3.9 to 4.1 that it gives in PBEsol+U."]}, "run_times": {"this_property": ["HSE06 single point (28 atoms, 16 k-points, spin-polarised): 3.2 min on 16 vCPUs (AMD EPYC).", "PBEsol+U DFPT permittivity and Born charges with their ground state (28 atoms, 54 k-points, 96-point k-mesh for the field's response in a reduced basis, spin-polarised): 9.0 min on 16 vCPUs (AMD EPYC).", "pydefect, image-charge correction: 1 s on 4 vCPUs (AMD EPYC).", "HSE06 ΔSCF core-level binding energy from a ground state and a core-hole run (56 atoms, 2×2×2 k-mesh, spin-polarised): 12 min on 32 vCPUs (AMD EPYC).", "r²SCAN+U single point (28 atoms, 16 k-points, spin-polarised): 91 s on 4 vCPUs (Intel Xeon).", "r²SCAN single point (28 atoms, 16 k-points, spin-polarised): 90 s on 4 vCPUs (Intel Xeon).", "r²SCAN ΔSCF core-level binding energy from a ground state and a core-hole run (56 atoms, 2×2×2 k-mesh, spin-polarised): 47 s on 16 vCPUs (AMD EPYC).", "Together these used 9.9 vCPU-hours."]}}